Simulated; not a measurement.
{"formula": "IrPd2Al4", "space_group": "Cmmm", "property": "relaxed structure and formation energy", "method": {"name": "r²SCAN", "program": "dft", "known_error": "On alloys and other crystals with few anions or none in our tests, it missed measured formation enthalpies by 0.05 eV per atom and volumes by 1.5% on average. Its competing phases and elements may have used any of our builds. Put on one zero, their energies agreed within 0.13 meV per atom in nine of ten, but about one magnetic run in fifty ended in another state."}, "notes": ["A learned potential took the relaxation's first steps, and DFT finished it. No distortion of lower symmetry was looked for, except any that an order of spins or orbitals brings, so the crystal may be unstable against one.", "The values with spin–orbit coupling rest on a further run, with no atom moved. All the others leave it out.", "The hull is built from a list of measured and predicted phases of these elements, in the same method. Most of those were relaxed by a learned potential and then loosely by DFT, which in a few left the potential's cell as it was.", "In our tests the cohesive energies of 22 transition metals missed by 0.4 eV per atom on average, and a compound carries its elements' errors in proportion.", "The states at the Fermi level are averaged over about 0.1 eV.", "A label such as Al1 counts that element's sites, in the structure's order.", "The formation energy is relative to fcc Ir, fcc Pd (ferromagnetic in r²SCAN, unlike the real metal; the moments lower that metal by about 10 meV per Pd atom) and fcc Al.", "Our list of phases has no other structure of this formula, so none was compared."], "structure": {"cell": {"a": 5.996, "b": 8.424, "c": 4.219}, "sites": [["Ir", "2a", 0, 0, 0], ["Pd", "4j", 0, 0.2427, 0.5], ["Al", "4e", 0.25, 0.25, 0], ["Al", "4h", 0.2669, 0, 0.5]], "relaxed_in": "r²SCAN", "before_relaxation": {"source": "a calculated one from the Alexandria database", "space_group": "Cmmm", "cell": {"a": 6.067, "b": 8.466, "c": 4.243}, "sites": [["Ir", "2a", 0, 0, 0], ["Pd", "4j", 0, 0.2433, 0.5], ["Al", "4e", 0.25, 0.25, 0], ["Al", "4h", 0.2682, 0, 0.5]]}}, "values": {"formation_energy_eV_per_atom": -0.844, "energy_above_hull_meV_per_atom": 63, "cohesive_energy_eV_per_atom": 5.09, "band_gap_eV": 0.0, "states_at_fermi_level_per_eV_per_atom": 0.27, "unenhanced_sommerfeld_coefficient_mJ_per_K2_per_mol_of_atoms": 0.65, "density_g_per_cm3": 7.99, "volume_Å3_per_atom": 15.22, "magnetic_order": "none", "formation_energy_with_spin_orbit_eV_per_atom": -0.837, "band_gap_with_spin_orbit_eV": 0.0, "states_at_fermi_level_with_spin_orbit_per_eV_per_atom": 0.28, "dimensions_of_bonding": 3, "is_polar": false, "nearest_neighbours_Å": {"Ir–Al": 2.58, "Pd–Al": 2.58}, "neighbours": {"Ir": "8 Al (4 at 2.58 and 4 at 2.65 Å) and 4 Pd at 2.94 Å [distorted cuboctahedron]", "Pd": "8 Al (2 at 2.58, 4 at 2.59 and 2 at 2.60 Å), 2 Ir at 2.94 Å and 2 Pd at 3.00 Å [distorted anticuboctahedron]", "Al1": "2 Ir at 2.58 Å, 4 Pd at 2.59 Å and 6 Al (4 at 2.98 and 2 at 3.00 Å)", "Al2": "4 Pd (2 at 2.58 and 2 at 2.60 Å), 2 Ir at 2.65 Å and 5 Al (1 at 2.80 and 4 at 2.98 Å)"}, "lowest_mixture_of_other_formulas": [{"formula": "PdAl", "space_group": "P2_13", "share_of_atoms": 0.571, "formation_energy_eV_per_atom": -0.926, "structure_is_from": "the Materials Project"}, {"formula": "IrAl2", "space_group": "Cmcm", "share_of_atoms": 0.429, "formation_energy_eV_per_atom": -0.881, "structure_is_by_analogy": true}], "energy_above_that_mixture_meV_per_atom": 63}, "notes_on_the_results": {"notes": ["No lower state came from starting with parallel or opposed spins."]}, "run_times": {"relaxation_and_ground_state": ["The learned potential PET-MAD, first guess at the structure, which DFT may not use (7 atoms): 14 s on 4 vCPUs (Intel Xeon).", "r²SCAN single point, 10 runs: from 8 s (7 atoms, 288 k-points, light settings) to 17 s (14 atoms, 144 k-points, spin-polarised, light settings) on 4 vCPUs (AMD EPYC), summing to 1.8 min.", "r²SCAN single point, 2 runs (14 atoms, 180 k-points, spin-polarised, light settings): 8 to 14 s each on 16 vCPUs (AMD EPYC).", "r²SCAN relaxation, 2 runs (7 atoms): 9 s (360 k-points, 5 steps) and 9 s (900 k-points, 4 steps) on 16 vCPUs (AMD EPYC).", "r²SCAN single point with band energies (7 atoms, 420 k-points, bands at 346 k-points): 6 s on 16 vCPUs (AMD EPYC).", "r²SCAN single point with density of states (7 atoms, 216 k-points, 1,728-point k-mesh for the density of states): 14 s on 4 vCPUs (AMD EPYC).", "r²SCAN+SOC single point with density of states (7 atoms, 216 k-points, 1,728-point k-mesh for the density of states): 19 s on 16 vCPUs (AMD EPYC).", "Together these used 27 vCPU-minutes."]}}